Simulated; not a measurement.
{"formula": "Pr2O3", "space_group": "P-3m1", "property": "the gap and the moments in a hybrid functional", "method": {"name": "a hybrid functional, starting from the crystal as relaxed in r²SCAN", "program": "dft", "settings": {"hybrid": "PBE0"}, "run_in": "PBE0", "as_run": ["The DFT code calculated the crystal as relaxed in r²SCAN, with no atom moved, in PBE0, which has 25% exact exchange at every range, with the rest of exchange and correlation from PBE."], "in_general": "Bands and any moments are made self-consistent in the hybrid from the ground state's magnetic order, with atoms held and without spin–orbit coupling. The less a crystal screens, the more exact exchange it needs. In our tests against 125 nonmagnetic solids' measured gaps, HSE06 was mostly nearer where PBE0 gave under 5 eV, which averaged 0.5 too wide. PBE0 was nearer above. Beyond 6.5 eV both fell short. The DFT code gives the levels and the moments, and our own scripts find the band edges among them.", "caveats": ["The 4f electrons of Pr are held in the core, so these bands lack their levels, some of which may really lie inside a gap.", "A structure of 1926 has it in P321. This is the accepted one, in P-3m1.", "Our PAW files hold the 4f electrons of Pr in the core, as those of a trivalent ion, so its 4f moments and levels are left out unless a method treats that shell by name."]}, "notes": ["The DFT code calculated the crystal as relaxed in r²SCAN, with no atom moved, in PBE0, which has 25% exact exchange at every range, with the rest of exchange and correlation from PBE.", "The 4f electrons of Pr are held in the core, so these bands lack their levels, some of which may really lie inside a gap."], "structure": {"cell": {"a": 3.895, "c": 6.087}, "sites": [["Pr", "2d", "1/3", "2/3", 0.2475], ["O", "1a", 0, 0, 0], ["O", "2d", "1/3", "2/3", 0.6453]], "relaxed_in": "r²SCAN", "starting_structure": "a calculated one from the Materials Project"}, "values": {"band_gap_by_PBE0_in_eV": 5.92}, "notes_on_the_results": {"notes": ["Band gap (PBE0): 5.92 eV, indirect, from Γ to K. The least direct gap is 6.29 eV, at K. r²SCAN's own gap is 4.17 eV, and its least direct gap is 4.50 eV."]}, "run_times": {"this_calculation": ["PBE0 single point with band energies (5 atoms, 75 k-points, bands at 8 k-points): 18 s on 16 vCPUs (AMD EPYC)."]}}